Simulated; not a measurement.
{"formula": "Y3Te2Se", "space_group": "C2/m", "property": "optical response and colour of a metal", "method": {"name": "r²SCAN+rVV10", "program": "dft", "known_error": "In our tests on 21 metals, its reflectance near 633 nm missed the measured one by 4 percentage points in the median, but by 19 to 28 in copper, TiN and AuAl₂, and in an earlier test by 38 in VN."}, "notes": ["The spectrum is that of independent particles, without local fields or spin–orbit coupling. The free electrons' damping isn't calculated, but taken as 0.1 eV. The transitions between bands are smeared by 0.1 eV, and their lifetimes, which would smooth peaks and dips, are left out.", "A reflectance is a flat surface's at normal incidence, and the colour is that of its mirror reflection in daylight. They and ε are means over polarisations. The film is free-standing and has that mean ε, and the sunlight is AM1.5G. The sphere is far smaller than the wavelength, and a value for a range is a mean over photon energy. The dip is the lowest clear local minimum from 390 to 750 nm, and its place is only rough.", "The lowest plasmon is taken as the first energy at which ε₁ rises through zero with an ε₂ under 2, or under 5 if that zero is sharp. The strongest peak of energy loss can lie far higher. Over 8 eV ε₁ often grazes zero, so the plasmon can be many eV wide, and another zero could have counted. Its energy hasn't been tested against measurement."], "structure": {"cell": {"a": 7.339, "b": 12.755, "c": 7.389, "beta": 109.37}, "sites": [["Y", "4i", 0.2159, 0, 0.7157], ["Y", "8j", 0.2474, 0.1765, 0.2751], ["Te", "2a", 0, 0, 0], ["Te", "2d", 0, 0.5, 0.5], ["Te", "4g", 0, 0.3411, 0], ["Se", "4h", 0, 0.1691, 0.5]], "relaxed_in": "r²SCAN+rVV10", "starting_structure": "a calculated one from the Alexandria database"}, "values": {"unscreened_plasma_energy_of_free_electrons_eV": 2.8, "least_unscreened_plasma_energy_over_polarisations_eV": 1.95, "polarisation_of_plasmon_and_onset": "in the direction in which the crystal conducts best", "lowest_plasmon_eV": 16.06, "interband_onset_eV": null, "reflectance_percent": {"450 nm": 15, "550 nm": 34, "633 nm": 52, "650 nm": 56}, "permittivity_at_633_nm": {"ε1": -3.8, "ε2": 5.5}, "dip_in_reflectance": {"wavelength_nm": 430, "reflectance_percent": 14}, "interband_ε2": {"0.5 eV": 68, "0.75 eV": 27, "1 eV": 22, "1.25 eV": 24, "1.5 eV": 12, "2 eV": 5.1, "3 eV": 2.5, "5 eV": 7.8}, "plasmonic_quality_−ε1/ε2_at_633_nm": 0.69, "colour_CIELAB": {"L*": 66, "a*": 9, "b*": 33, "C*": 35}, "sunlight_absorbed_by_an_opaque_piece_percent": 47, "daylight_through_a_10_nm_film_percent": 64, "width_of_hyperbolic_range_eV": 0.33, "absorption_of_a_small_sphere_in_water_um2_per_um3": {"400 to 700 nm": 31, "700 to 1350 nm": 8.7}, "mean_interband_ε2_from_800_to_2500_nm": 26}, "ground_state": {"method": "r²SCAN+rVV10", "program": "dft", "energy_above_hull_meV_per_atom": 44, "magnetic_order": "none"}, "notes_on_the_results": {"notes": ["The free electrons' plasma energy is 2.80 eV (3.3 at 5° from a, 3.0 along b and 1.9 nearly perpendicular to the ab plane). The plasmon is given for light polarised in the direction in which the crystal conducts best. That polarisation's ε₁ first rises through zero at 2.35 eV, but with an ε₂ of 3.2 that is too damped to count as a plasmon. With such a loss a zero counts only if its width is under a fifth of its energy, and this one's width is 1.15 eV. The lowest zero that is sharp, or has little loss, is the plasmon at 16.06 eV.", "Up to 8 eV, the mean ε₂ of the transitions between bands has a local peak of 8.4 at 5.8 eV. For light polarised in the direction in which the crystal conducts best, the ε₂ of the transitions between bands is already over 1 at 0.3 eV, the lowest energy that is looked at, so no onset is given. A clear window, in which it stays under 1 just above the plasmon, is looked for only where the plasmon lies under 5 eV.", "At 633 nm, depending on the polarisation, the reflectance runs from 49 to 56%, a contrast of 7 points.", "Between 0.5 and 5 eV, a small sphere of it in water absorbs with its most prominent peak at 2.03 eV, where its cross-section for each volume is 45 μm² per μm³ and ε is −2.5 + 3.7i for the polarisation that absorbs most. The sphere's plasmon needs ε₁ near −3.5 and a small ε₂.", "From 0.70 eV to 1.03 eV the crystal is hyperbolic: ε₁ is negative for one polarisation and positive for another, and in both larger in size than ε₂. The loss matters least at 0.98 eV, where ε is −26 + 20i along b and 32 + 25i nearly perpendicular to the ab plane. Its lower end is set by the positive ε₁, and just beyond it ε is 9.2 + 10i perpendicular to the ab plane. Its upper end is set by the positive ε₁, and just beyond it ε is 32 + 34i nearly perpendicular to the ab plane."]}, "run_times": {"this_property": ["r²SCAN+rVV10 single point with independent-particle optics (12 atoms, 192 k-points, 202 bands, k·p interpolation between the k-points): 70 s on 16 vCPUs (AMD EPYC)."]}}